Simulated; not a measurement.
{"formula": "Ca3AuZn8", "space_group": "R3m", "property": "relaxed structure and formation energy", "method": {"name": "r²SCAN", "program": "dft", "known_error": "On alloys and other crystals with few anions or none in our tests, it missed measured formation enthalpies by 0.05 eV per atom and volumes by 1.5% on average. Its competing phases and elements may have used any of our builds. Put on one zero, their energies agreed within 0.13 meV per atom in nine of ten, but about one magnetic run in fifty ended in another state."}, "notes": ["The values with spin–orbit coupling rest on a further run, with no atom moved. All the others leave it out.", "The hull is built from a list of measured and predicted phases of these elements, in the same method. Most of those were relaxed by a learned potential and then loosely by DFT, which in a few left the potential's cell as it was.", "In our tests the cohesive energies of 22 transition metals missed by 0.4 eV per atom on average, and a compound carries its elements' errors in proportion.", "The states at the Fermi level are averaged over about 0.1 eV.", "A label such as Ca1 counts that element's sites, in the structure's order.", "The formation energy is relative to fcc Ca, fcc Au and hcp Zn.", "Our list of phases has no other structure of this formula, so none was compared."], "values": {"formation_energy_eV_per_atom": -0.268, "energy_above_hull_meV_per_atom": 108, "cohesive_energy_eV_per_atom": 2.05, "band_gap_eV": 0.0, "states_at_fermi_level_per_eV_per_atom": 0.37, "unenhanced_sommerfeld_coefficient_mJ_per_K2_per_mol_of_atoms": 0.87, "density_g_per_cm3": 6.41, "volume_Å3_per_atom": 18.15, "magnetic_order": "none", "formation_energy_with_spin_orbit_eV_per_atom": -0.268, "band_gap_with_spin_orbit_eV": 0.0, "states_at_fermi_level_with_spin_orbit_per_eV_per_atom": 0.37, "dimensions_of_bonding": 3, "is_polar": true, "nearest_neighbours_Å": {"Zn–Zn": 2.65, "Ca–Zn": 3.05, "Au–Zn": 3.09}, "neighbours": {"Ca1": "12 Zn (3 at 3.05, 3 at 3.12 and 6 at 3.17 Å), 3 Au at 3.24 Å and 1 Ca at 3.37 Å", "Ca2": "12 Zn (9 at 3.15 and 3 at 3.21 Å) and 4 Ca (3 at 3.35 and 1 at 3.37 Å)", "Ca3": "12 Zn (6 at 3.07, 3 at 3.16 and 3 at 3.35 Å), 1 Au at 3.16 Å and 3 Ca at 3.35 Å", "Au": "12 Zn (3 at 3.09, 3 at 3.12 and 6 at 3.14 Å) and 4 Ca (1 at 3.16 and 3 at 3.24 Å)", "Zn1": "6 Zn (3 at 2.65 and 3 at 2.67 Å), 3 Ca at 3.12 Å and 3 Au at 3.12 Å [icosahedron]", "Zn2": "6 Zn (3 at 2.67 and 3 at 2.77 Å) and 6 Ca (3 at 3.15 and 3 at 3.16 Å) [icosahedron]", "Zn3": "6 Zn at 2.66 to 2.77 Å, 1 Au at 3.09 Å and 5 Ca (2 at 3.15, 2 at 3.17 and 1 at 3.35 Å) [icosahedron]", "Zn4": "6 Zn at 2.65 to 2.68 Å, 4 Ca (1 at 3.05, 2 at 3.07 and 1 at 3.21 Å) and 2 Au at 3.14 Å [icosahedron]"}, "lowest_mixture_of_other_formulas": [{"formula": "CaZn5", "space_group": "P6/mmm", "share_of_atoms": 0.5, "formation_energy_eV_per_atom": -0.263, "structure_is_from": "the Materials Project"}, {"formula": "CaZn2", "space_group": "Imma", "share_of_atoms": 0.25, "formation_energy_eV_per_atom": -0.318, "structure_is_from": "the Materials Project"}, {"formula": "CaAuZn", "space_group": "Pnma", "share_of_atoms": 0.25, "formation_energy_eV_per_atom": -0.66, "structure_is_by_analogy": true}], "energy_above_that_mixture_meV_per_atom": 108}, "structure": {"cell": {"a": 5.341, "c": 26.451}, "sites": [["Ca", "3a", 0, 0, 0], ["Ca", "3a", 0, 0, 0.1273], ["Ca", "3a", 0, 0, 0.5102], ["Au", "3a", 0, 0, 0.6296], ["Zn", "3a", 0, 0, 0.3154], ["Zn", "3a", 0, 0, 0.8181], ["Zn", "9b", 0.1672, 0.8328, 0.3977], ["Zn", "9b", 0.1673, 0.8327, 0.9005]], "relaxed_in": "r²SCAN", "before_relaxation": {"source": "a calculated one from the Alexandria database", "space_group": "R3m", "cell": {"a": 5.389, "c": 27.086}, "sites": [["Ca", "3a", 0, 0, 0], ["Ca", "3a", 0, 0, 0.1279], ["Ca", "3a", 0, 0, 0.5119], ["Au", "3a", 0, 0, 0.6279], ["Zn", "3a", 0, 0, 0.3163], ["Zn", "3a", 0, 0, 0.8188], ["Zn", "9b", 0.1669, 0.8331, 0.399], ["Zn", "9b", 0.167, 0.833, 0.9013]]}}, "notes_on_the_results": {"notes": ["DFT reaches this structure both by itself and after a learned potential has taken the relaxation's first steps. No distortion of lower symmetry was looked for, except any that an order of spins or orbitals brings, so the crystal may be unstable against one.", "No lower state came from starting with parallel or opposed spins."]}, "run_times": {"relaxation_and_ground_state": ["The learned potential PET-MAD, first guess at the structure, which DFT may not use (12 atoms): 20 s on 4 vCPUs (Intel Xeon).", "r²SCAN single point, 10 runs (12 atoms): from 19 s (196 k-points, light settings) to 47 s (500 k-points) on 4 vCPUs (Intel Xeon), summing to 5.8 min.", "r²SCAN single point, 2 runs (24 atoms, 98 k-points, spin-polarised, light settings): 20 to 34 s each on 16 vCPUs (Intel Xeon).", "r²SCAN relaxation, 3 runs (12 atoms, 5 steps): from 13 s (196 k-points) to 26 s (500 k-points) on 16 vCPUs (Intel Xeon), summing to 57 s.", "r²SCAN relaxation (12 atoms, 64 k-points, 5 steps): 21 s on 4 vCPUs (Intel Xeon).", "r²SCAN single point with band energies (12 atoms, 242 k-points, bands at 98 k-points): 25 s on 16 vCPUs (Intel Xeon).", "r²SCAN single point with density of states (12 atoms, 108 k-points, 864-point k-mesh for the density of states): 22 s on 16 vCPUs (Intel Xeon).", "r²SCAN+SOC single point with density of states (12 atoms, 108 k-points, 864-point k-mesh for the density of states): 59 s on 16 vCPUs (Intel Xeon).", "Together these used 84 vCPU-minutes."]}}